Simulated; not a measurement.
{"formula": "MnH2I5", "space_group": "P1", "property": "relaxed structure and formation energy", "method": {"name": "r²SCAN+U+rVV10 (U = 1.7 eV on Mn)", "program": "dft", "known_error": "On molecular and organic crystals with hydrogen in our tests, none with a Hubbard U, it put 14 formation energies 0.1 eV per atom below their measured enthalpies, and made volumes 5% too small, on average. Its competing phases and elements may have used any of our builds. Put on one zero, their energies agreed within 0.13 meV per atom in nine of ten, but about one magnetic run in fifty ended in another state."}, "notes": ["The values with spin–orbit coupling rest on a further run, with no atom moved and the spins started along c. All the others leave it out.", "The hull is built from a list of measured and predicted phases of these elements, in the same method. Most of those were relaxed by a learned potential and then loosely by DFT, which in a few left the potential's cell as it was.", "The energies of the metals with a U, and of O₂, F₂ and Cl₂, each have a shift that is fitted to measured formation enthalpies.", "The formation energy leaves out zero-point energy, which matters with so much hydrogen.", "A label such as H1 counts that element's sites, in the structure's order.", "The formation energy is relative to Mn's fitted energy, H₂ molecules and solid I₂.", "Our list of phases has no other structure of this formula, so none was compared.", "Its gap is called direct or indirect in the zone of the magnetic cell, which is twice as large as the crystal's primitive cell and folds its bands.", "Its two gaps alone don't show whether spin–orbit coupling has inverted the bands.", "In our tests on five chlorides and bromides, the gap in r²SCAN with a U was up to 1.5 eV too narrow.", "With spin–orbit coupling a gap in r²SCAN+U+rVV10 is usually too narrow, unless the bands are inverted, so it needn't be nearer the real one than the gap without.", "r²SCAN+U+rVV10 can choose the wrong magnetic order, or give one to a crystal that really has none."], "caution": "Some of these results are doubtful; see the notes after them.", "structure": {"cell": {"a": 6.268, "b": 6.754, "c": 7.111, "alpha": 78.05, "beta": 67.07, "gamma": 63.3}, "sites": [["Mn", "1a", 0, 0, 0], ["H", "1a", 0.0602, 0.0306, 0.4987], ["H", "1a", 0.5195, 0.4981, 0.9728], ["I", "1a", 0.1362, 0.1994, 0.6041], ["I", "1a", 0.3537, 0.5766, 0.8067], ["I", "1a", 0.5755, 0.9547, 0.0019], ["I", "1a", 0.7437, 0.4187, 0.1744], ["I", "1a", 0.959, 0.8343, 0.392]], "relaxed_in": "r²SCAN+U+rVV10 (U = 1.7 eV on Mn)", "before_relaxation": {"source": "a calculated one from the Alexandria database", "space_group": "I4", "cell": {"a": 7.558, "c": 12.35}, "sites": [["Mn", "2a", 0, 0, 0], ["H", "4b", 0, 0.5, 0.0455], ["I", "2a", 0, 0, 0.7898], ["I", "8c", 0.1667, 0.6926, 0.0536]]}}, "values": {"formation_energy_eV_per_atom": -0.207, "energy_above_hull_meV_per_atom": 111, "band_gap_eV": 0.28, "gap_is_direct": false, "least_direct_gap_eV": 0.49, "density_g_per_cm3": 4.64, "volume_Å3_per_atom": 30.93, "magnetic_order": "antiferromagnetic", "kind_of_order_is_decided_in_this_method": true, "net_moment_μB_per_formula_unit": 0.0, "formation_energy_with_spin_orbit_eV_per_atom": -0.201, "band_gap_with_spin_orbit_eV": 0.13, "dimensions_of_bonding": 1, "is_polar": true, "nearest_neighbours_Å": {"H–I": 1.72, "Mn–I": 2.74}, "neighbours": {"Mn": "6 I (5 at 2.74 to 2.92 and 1 at 3.49 Å) [MnI₆ octahedron, uneven bonds, angles 78 to 100°]", "H1": "2 I at 1.79 and 2.07 Å (177° apart)", "H2": "1 I at 1.72 Å, facing 1 I at 2.21 Å (I–H···I 175°)", "I1 and I2": "1 H at 1.72 to 1.79 Å and 1 Mn at 2.84 to 2.92 Å", "I3": "2 Mn at 2.81 and 3.49 Å (170° apart)", "I4 and I5": "1 H at 2.07 to 2.21 Å and 1 Mn at 2.74 to 2.82 Å"}, "lowest_mixture_of_other_formulas": [{"formula": "MnI2", "space_group": "P-3m1", "share_of_atoms": 0.375, "formation_energy_eV_per_atom": -0.848, "structure_is_from": "the Materials Project"}, {"formula": "I2", "share_of_atoms": 0.375}, {"formula": "H2", "share_of_atoms": 0.25}], "energy_above_that_mixture_meV_per_atom": 111}, "notes_on_the_results": {"notes": ["DFT reaches this structure both by itself and after a learned potential has taken the relaxation's first steps. No distortion of lower symmetry was looked for, except any that an order of spins or orbitals brings, so the crystal may be unstable against one.", "The crystal's relaxation began in space group I4 with 8 atoms in the primitive cell, and didn't keep that symmetry.", "Through its 6 I, Mn shares corners with 2 Mn (Mn–I–Mn 170°).", "The strongest bonds, judged by their lengths, form chains, and the shortest contact between those is H–I at 2.21 Å. Between atoms other than H it is I–I at 3.39 Å.", "Occupations of the d shells' natural orbitals, out of 1 for each spin, with U = 1.7 eV on Mn: Mn, majority 1.00 × 3, 0.99, 0.96 and minority 0.15, 0.09, 0.04, 0.03 × 2.", "The electrons with a U may settle in several states, and this is the lowest that a search found in this cell."]}, "run_times": {"relaxation_and_ground_state": ["The learned potential PET-OMat, first guess at the structure, which DFT may not use (8 atoms): 12 s on 4 vCPUs (AMD EPYC).", "r²SCAN+U+rVV10 single point, 15 runs (8 atoms, spin-polarised): from 9 s (75 k-points, light settings) to 38 s (4×4×4 k-mesh, light settings) on 4 vCPUs, summing to 5.5 min.", "r²SCAN+U+rVV10 single point, 24 runs (spin-polarised, light settings): from 7 s (16 atoms, 18 k-points) to 2.0 min (32 atoms, 64 k-points) on 16 vCPUs, summing to 10 min.", "r²SCAN+U+rVV10 search for the lowest filling of the orbitals, 4 runs (spin-polarised, light settings): from 26 s (8 atoms, 2×2×2 k-mesh) to 37 s (16 atoms, 6 k-points) on 4 vCPUs (Intel Xeon), summing to 2.0 min.", "r²SCAN+U+rVV10 relaxation, 23 runs (spin-polarised): from 9 s (8 atoms, 3×3×3 k-mesh, 4 steps) to 21 min (32 atoms, 40 k-points, 23 steps) on 16 vCPUs, summing to 80 min.", "r²SCAN+U+rVV10 single point with band energies, 4 runs (16 atoms, spin-polarised): from 22 s (32 k-points, bands at 13 k-points) to 4.9 min (90 k-points, bands at 60 k-points) on 16 vCPUs (Intel Xeon), summing to 8.2 min.", "r²SCAN+U+rVV10+SOC single point with band energies, 2 runs (16 atoms, 32 k-points): 78 s (bands at 13 k-points) and 1.7 min (with a search for the band edges over many further k-points) on 16 vCPUs (Intel Xeon).", "Together these used 28 vCPU-hours."]}}